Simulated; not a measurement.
{"material": "amorphous SiO₂/largely crystalline HfO₂ with an oxide layer of 50% Ra and 50% Th", "family": "dipole layers between amorphous silica and largely crystalline hafnia", "design": {"dopant": "Ra", "codopant": "Th", "share": 50}, "added_cations_1e14_per_cm2": {"Ra": 3.63, "Th": 3.63}, "method": "Learned potentials made this structure. NEP89 quenched the two films, and PET-MAD relaxed them, and then, with every mass set to 25 u, melted the middle of the stack at 5000 K, held it at 3200 K for 4.5 ps, cooled it to 1400 K in 9 ps and then to 100 K, and relaxed it. r²SCAN at 500 eV (PAW, Γ point, dipole correction) then relaxed it for up to 12 steps, towards 0.12 eV/Å. Atoms tagged 0 stayed where the potentials put them, and those tagged 2 moved as one body. The undoped stacks' and crystalline oxides' values were calculated beforehand in the DFT code, with the same PAW files. A threshold shift is the vacuum step of a blank, which is the same stack with a layer of HfO₂, less this stack's.", "check_against_measurements": "This method missed its check: for six elements, differences between mean shifts were 0.32 V off, where 0.25 was allowed and predicting no change gives 0.44. That supports a large change's direction, and not its size. The other quantities are unchecked. No measured shift was compared for Ra. No measured shift was compared for Th.", "limits": "There is no silicon channel, gate metal or fixed charge, and the layer was put at the interface by hand. The potentials have no explicit long-range electrostatics. PET-MAD's energies favour large dipoles more than r²SCAN's do, so it probably exaggerates differences between layers. The slab's free faces can set its gap. The melt's height is fixed by an assumed volume for each oxide, which the added thickness mostly repeats.", "note": "This is one small glass. Its step scatters from glass to glass by 0.6 to 1.2 V, depending on the layer, so only the mean of many is a prediction. A state's shares are as the DFT code divides it among the atoms, and another division would give other shares.", "zero_of_the_shifts": "The blank only adds HfO₂ to HfO₂, which should shift nothing, yet its vacuum step lies 0.26 ± 0.05 V from that of the stack with no layer, for an unknown cause. So the zero of these shifts is unsure by about that much, and those from the blank were mostly more negative than the measured ones.", "threshold_shift_of_all_cells_V": {"mean": -0.759, "standard_error": 0.076, "cells": 128, "mean_from_the_stack_with_no_layer": -0.494}, "r2SCAN": {"vacuum_step_hafnia_less_silica_eV": 0.025, "slab_gap_eV": 3.826, "highest_filled_state_shares": {"Si": 0.0, "O": 0.96, "Hf": 0.04, "Ra": 0.0, "Th": 0.0}, "lowest_empty_state_shares": {"Si": 0.16, "O": 0.68, "Hf": 0.05, "Ra": 0.03, "Th": 0.09}, "threshold_shift_V": -2.427, "largest_force_left_eV_per_angstrom": 0.112, "dopants": {"Ra": {"effective_coordination_number": 7.27, "oxygen_bond_angstrom": 2.88, "share_of_its_oxygens_on_Si": 0.29, "share_of_its_oxygens_on_Hf": 0.75}, "Th": {"effective_coordination_number": 5.08, "oxygen_bond_angstrom": 2.296, "share_of_its_oxygens_on_Si": 0.45, "share_of_its_oxygens_on_Hf": 0.64}}, "Si_O_Si_bridges": 43, "oxygens_on_one_Si": 10, "O_O_bonds": 0}, "structure_from_the_learned_potentials": {"cell_angstrom": [10.5, 10.5, 30.0], "elements": "Si O O O O O Si Si Si O O Si O O O O Si O Si O O Si Si O O O Si O O Si O O Si Si O Si O Si O O Si Si Si O O O O O Si O O O O O O O O O Si O O O Si O Si O Si O O O Si O Hf Hf Hf O O O O O O O O O O O O Hf Hf Hf O O Hf Hf Hf O Hf Hf O Hf Hf O O O O O Hf O O O Hf Hf O Hf O O O Hf O Hf O O O O O O O O Hf O O O O O O Hf Hf Hf O Hf O O O O Ra O Ra Th O Ra Th O O O O Th O O O Ra O O O Th", "tags": "11100010111010010101100000010100011110001100100101010010101101101001010122221122211221111112112221212121112211112111221221111222221221212221112211111111111111111111", "positions_angstrom": [[9.684, 6.296, 11.12], [8.986, 5.289, 10.037], [3.21, 1.542, 10.461], [1.648, 9.165, 5.768], [3.771, 7.743, 5.39], [7.476, 1.032, 6.031], [2.197, 3.358, 14.924], [8.667, 5.42, 8.444], [8.841, 9.224, 14.431], [0.482, 0.429, 10.36], [4.773, 3.372, 11.513], [5.131, 8.196, 6.177], [1.488, 1.329, 12.496], [7.151, 5.95, 8.324], [3.136, 3.356, 7.333], [4.77, 7.625, 15.559], [9.757, 3.975, 6.422], [9.308, 7.831, 10.691], [4.71, 3.02, 7.305], [2.753, 4.937, 12.035], [2.074, 4.308, 9.492], [0.182, 9.459, 6.384], [2.316, 7.725, 6.086], [6.136, 0.165, 8.053], [9.752, 8.157, 6.046], [8.655, 4.036, 7.61], [6.038, 0.501, 6.493], [4.104, 8.11, 12.552], [9.465, 2.635, 5.616], [1.56, 4.736, 10.956], [4.958, 1.707, 6.367], [1.26, 6.576, 5.667], [10.224, 6.617, 6.232], [3.81, 8.668, 11.098], [3.502, 3.219, 13.906], [4.673, 2.275, 10.329], [9.329, 1.976, 12.734], [5.891, 5.716, 7.335], [1.317, 1.88, 8.635], [0.708, 3.971, 7.139], [6.148, 10.36, 9.661], [4.035, 4.219, 12.694], [0.189, 0.71, 8.793], [9.818, 6.382, 7.803], [8.377, 9.239, 12.767], [0.458, 9.828, 7.96], [9.933, 0.17, 5.668], [5.931, 1.235, 10.6], [9.016, 1.282, 6.384], [0.581, 3.553, 11.473], [6.062, 6.858, 6.161], [7.554, 9.807, 10.307], [9.345, 1.273, 8.005], [4.539, 5.926, 8.227], [3.451, 7.481, 10.061], [2.402, 7.455, 7.696], [0.8, 6.146, 10.922], [9.585, 5.311, 5.493], [1.953, 0.66, 11.08], [4.976, 5.235, 13.52], [4.741, 8.423, 7.748], [2.547, 9.691, 11.334], [0.309, 2.499, 12.677], [5.104, 2.772, 8.85], [8.002, 8.547, 11.286], [5.697, 9.625, 5.67], [1.774, 3.389, 8.204], [9.418, 6.068, 12.698], [5.662, 4.224, 6.735], [6.287, 6.986, 20.975], [3.788, 7.325, 8.503], [4.945, 9.477, 10.252], [4.402, 4.466, 24.17], [7.903, 9.718, 24.188], [6.152, 1.802, 23.074], [7.902, 0.686, 22.796], [2.746, 7.211, 20.845], [6.389, 9.968, 19.937], [6.154, 8.424, 24.558], [4.404, 3.213, 22.586], [7.906, 8.468, 22.603], [5.067, 4.922, 19.563], [0.818, 8.373, 19.081], [6.15, 5.613, 24.603], [6.149, 0.367, 24.61], [9.529, 1.748, 20.984], [10.099, 4.13, 20.256], [3.479, 6.352, 16.29], [4.638, 6.823, 19.731], [9.994, 9.829, 18.432], [9.659, 6.084, 16.389], [4.402, 0.686, 22.788], [1.781, 9.029, 20.586], [0.821, 2.443, 20.41], [4.402, 9.72, 24.185], [0.902, 0.687, 22.789], [0.902, 4.467, 24.176], [7.774, 6.721, 17.05], [4.405, 8.465, 22.602], [5.858, 4.096, 15.182], [7.901, 4.466, 24.174], [9.104, 6.833, 20.719], [2.652, 0.37, 24.606], [6.995, 5.641, 15.443], [6.118, 1.746, 21.042], [4.367, 1.799, 18.713], [2.654, 7.056, 23.083], [9.649, 3.174, 24.549], [3.362, 10.316, 16.937], [6.453, 2.8, 16.612], [5.52, 3.403, 18.325], [2.155, 1.118, 17.729], [9.655, 8.426, 24.559], [7.706, 8.232, 20.089], [1.355, 2.893, 18.568], [7.856, 8.185, 15.232], [7.903, 5.941, 22.79], [9.652, 1.804, 23.078], [6.58, 2.795, 13.87], [9.654, 7.057, 23.084], [2.654, 5.614, 24.603], [8.665, 8.264, 18.129], [9.047, 9.75, 20.298], [8.467, 0.706, 18.225], [2.729, 1.761, 20.987], [2.654, 3.174, 24.541], [0.898, 3.214, 22.592], [9.654, 0.369, 24.61], [2.652, 1.803, 23.072], [7.902, 3.214, 22.588], [3.553, 9.604, 19.96], [9.652, 5.614, 24.604], [0.904, 5.939, 22.79], [6.212, 7.496, 18.441], [0.903, 8.464, 22.602], [7.823, 0.976, 20.145], [0.902, 9.721, 24.184], [6.153, 7.056, 23.082], [6.151, 3.172, 24.543], [4.452, 0.78, 20.488], [2.067, 4.866, 15.491], [7.289, 2.888, 19.21], [4.404, 5.939, 22.785], [2.652, 8.426, 24.556], [5.88, 10.014, 17.023], [1.038, 0.404, 19.546], [9.15, 2.642, 16.677], [0.22, 6.355, 14.573], [7.951, 5.282, 18.337], [2.375, 9.841, 14.643], [8.021, 4.743, 20.539], [8.537, 0.25, 14.84], [3.361, 6.792, 18.152], [0.762, 3.244, 14.082], [2.283, 2.173, 15.964], [6.003, 7.602, 13.688], [6.805, 7.549, 11.575], [5.907, 9.962, 13.814], [1.921, 7.382, 15.552], [0.839, 5.834, 18.806], [0.506, 0.278, 16.947], [10.332, 8.636, 14.432], [4.541, 4.562, 16.699], [7.243, 1.001, 12.982]]}, "structure_after_r2SCAN": {"cell_angstrom": [10.5, 10.5, 30.0], "elements": "Si O O O O O Si Si Si O O Si O O O O Si O Si O O Si Si O O O Si O O Si O O Si Si O Si O Si O O Si Si Si O O O O O Si O O O O O O O O O Si O O O Si O Si O Si O O O Si O Hf Hf Hf O O O O O O O O O O O O Hf Hf Hf O O Hf Hf Hf O Hf Hf O Hf Hf O O O O O Hf O O O Hf Hf O Hf O O O Hf O Hf O O O O O O O O Hf O O O O O O Hf Hf Hf O Hf O O O O Ra O Ra Th O Ra Th O O O O Th O O O Ra O O O Th", "tags": "11100010111010010101100000010100011110001100100101010010101101101001010122221122211221111112112221212121112211112111221221111222221221212221112211111111111111111111", "positions_angstrom": [[9.702, 6.323, 11.037], [9.009, 5.247, 10.014], [3.218, 1.562, 10.478], [1.648, 9.165, 5.768], [3.771, 7.743, 5.39], [7.476, 1.032, 6.031], [2.274, 3.265, 14.806], [8.667, 5.42, 8.444], [9.071, 9.155, 14.252], [0.511, 0.401, 10.344], [4.752, 3.531, 11.362], [5.131, 8.196, 6.177], [1.472, 1.305, 12.491], [7.151, 5.95, 8.324], [3.136, 3.356, 7.333], [5.121, 7.517, 15.483], [9.757, 3.975, 6.422], [9.34, 7.823, 10.47], [4.71, 3.02, 7.305], [2.791, 5.084, 12.008], [2.102, 4.34, 9.458], [0.182, 9.459, 6.384], [2.316, 7.725, 6.086], [6.136, 0.165, 8.053], [9.752, 8.157, 6.046], [8.655, 4.036, 7.61], [6.038, 0.501, 6.493], [4.213, 8.087, 12.523], [9.465, 2.635, 5.616], [1.62, 4.79, 10.926], [4.958, 1.707, 6.367], [1.26, 6.576, 5.667], [10.224, 6.617, 6.232], [3.869, 8.664, 11.096], [3.422, 3.137, 13.64], [4.674, 2.307, 10.334], [9.348, 2.072, 12.593], [5.891, 5.716, 7.335], [1.317, 1.88, 8.635], [0.708, 3.971, 7.139], [6.161, 10.397, 9.666], [4.052, 4.258, 12.637], [0.189, 0.71, 8.793], [9.818, 6.382, 7.803], [8.528, 9.168, 12.611], [0.458, 9.828, 7.96], [9.933, 0.17, 5.668], [5.924, 1.258, 10.607], [9.016, 1.282, 6.384], [0.69, 3.578, 11.451], [6.062, 6.858, 6.161], [7.604, 9.883, 10.258], [9.345, 1.273, 8.005], [4.539, 5.926, 8.227], [3.456, 7.497, 10.052], [2.402, 7.455, 7.696], [0.82, 6.175, 10.852], [9.585, 5.311, 5.493], [1.974, 0.65, 11.087], [4.977, 5.218, 13.545], [4.741, 8.423, 7.748], [2.607, 9.696, 11.341], [0.351, 2.524, 12.639], [5.104, 2.772, 8.85], [8.074, 8.55, 11.139], [5.697, 9.625, 5.67], [1.774, 3.389, 8.204], [9.412, 6.148, 12.598], [5.662, 4.224, 6.735], [6.608, 6.823, 20.748], [3.788, 7.325, 8.503], [4.98, 9.481, 10.224], [4.744, 4.296, 23.942], [8.244, 9.549, 23.961], [6.494, 1.632, 22.846], [8.244, 0.517, 22.568], [3.102, 7.034, 20.626], [6.727, 9.801, 19.735], [6.496, 8.254, 24.33], [4.745, 3.043, 22.358], [8.248, 8.298, 22.375], [5.524, 4.753, 19.312], [1.172, 8.207, 18.841], [6.492, 5.444, 24.375], [6.491, 0.198, 24.382], [9.869, 1.576, 20.758], [10.425, 3.977, 20.055], [3.787, 6.199, 16.065], [4.974, 6.63, 19.481], [10.325, 9.648, 18.229], [9.958, 6.05, 16.09], [4.744, 0.516, 22.56], [2.138, 8.82, 20.349], [1.16, 2.291, 20.198], [4.744, 9.55, 23.958], [1.244, 0.517, 22.561], [1.244, 4.298, 23.948], [8.082, 6.592, 16.815], [4.746, 8.296, 22.374], [6.172, 3.998, 14.988], [8.243, 4.296, 23.946], [9.425, 6.67, 20.491], [2.994, 0.2, 24.378], [7.296, 5.57, 15.165], [6.466, 1.585, 20.821], [4.765, 1.655, 18.503], [2.996, 6.886, 22.855], [9.991, 3.004, 24.321], [3.72, 10.273, 16.723], [6.869, 2.707, 16.338], [5.906, 3.228, 18.078], [2.441, 0.946, 17.531], [9.997, 8.256, 24.331], [8.027, 8.069, 19.859], [1.676, 2.754, 18.362], [8.085, 8.138, 15.068], [8.245, 5.772, 22.562], [9.993, 1.635, 22.85], [6.381, 2.693, 13.522], [9.996, 6.887, 22.856], [2.996, 5.445, 24.376], [8.983, 8.107, 17.912], [9.374, 9.57, 20.101], [8.802, 0.525, 18.029], [3.077, 1.593, 20.756], [2.995, 3.005, 24.313], [1.24, 3.044, 22.364], [9.995, 0.2, 24.382], [2.994, 1.633, 22.844], [8.244, 3.044, 22.361], [3.88, 9.452, 19.716], [9.994, 5.445, 24.376], [1.246, 5.769, 22.562], [6.532, 7.319, 18.216], [1.244, 8.295, 22.374], [8.169, 0.799, 19.932], [1.244, 9.551, 23.957], [6.495, 6.887, 22.854], [6.493, 3.002, 24.315], [4.811, 0.607, 20.253], [2.263, 4.746, 15.44], [7.65, 2.725, 18.977], [4.746, 5.769, 22.557], [2.994, 8.257, 24.328], [6.257, 9.908, 16.805], [1.351, 0.254, 19.328], [9.556, 2.523, 16.604], [0.545, 6.323, 14.317], [8.362, 5.141, 18.079], [2.695, 9.764, 14.454], [8.357, 4.582, 20.299], [8.753, 0.183, 14.658], [3.657, 6.544, 17.936], [0.763, 3.273, 14.052], [2.384, 2.024, 15.76], [6.208, 7.533, 13.582], [6.857, 7.572, 11.386], [6.078, 9.867, 13.724], [2.285, 7.266, 15.243], [1.017, 5.675, 18.447], [0.824, 0.066, 16.742], [10.564, 8.578, 14.197], [4.864, 4.394, 16.462], [7.37, 0.93, 12.895]]}, "run_times": ["melt and quench of 2 cells with the learned potential PET-MAD, 64 runs (164 atoms): 2,146 to 8,077 s each on 4 vCPUs (AMD EPYC, Intel Xeon).", "r²SCAN relaxation, 128 runs (164 atoms): 296 to 2,464 s each on 16 vCPUs (AMD EPYC, Intel Xeon).", "HSE06 single point, 4 runs (164 atoms): 992 to 1,272 s each on 16 vCPUs (Intel Xeon)."]}